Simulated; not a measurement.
{"formula": "Mg2FeMoO6", "space_group": "P1", "property": "magnetic ground state among collinear orders", "method": {"name": "r²SCAN+U (U = 2.5 eV on Fe and 2.7 eV on Mo)", "program": "dft", "known_error": "On oxides and halides with a U in our tests, it told rightly whether a magnet has a net moment or is an antiferromagnet in 158 of 184, missed measured ordered moments by 0.3 μB on average, and gave an order to 10 of 11 that really have none. Its competing phases and elements may have used any of our builds. Put on one zero, their energies agreed within 0.13 meV per atom in nine of ten, but about one magnetic run in fifty ended in another state."}, "notes": ["The moments are spins alone, and a site's is that within a sphere whose radius is about 0.4 of its atom's shortest bond.", "A label such as O3 counts that element's sites, in the structure's order.", "In our tests on oxides, the gap in r²SCAN with a U missed measured ones by 0.5 eV on average, and was about as often too wide as too narrow."], "caution": "Some of these results are doubtful; see the notes after them.", "values": {"magnetic_order": "antiferromagnetic", "kind_of_order_is_decided_in_this_method": true, "net_moment_μB_per_formula_unit": 0.0, "site_moments_μB": {"Fe": [3.34, -3.34], "O3": [0.04, -0.04]}, "list_of_orders": [{"order": "the ground state's order (spins opposed in all of the Fe–Fe pairs at 5.15 Å, none at 5.17 Å, all at 5.48 Å and none at 5.55 Å)", "energy_meV_per_magnetic_atom": -4.4}, {"order": "spins opposed in none of the Fe–Fe pairs at 5.15 Å, none at 5.17 Å, all at 5.48 Å and all at 5.55 Å", "energy_meV_per_magnetic_atom": -4.1}, {"order": "spins opposed in half of the Fe–Fe pairs at 5.15 Å, all at 5.17 Å, half at 5.48 Å and all at 5.55 Å", "energy_meV_per_magnetic_atom": -3.0}, {"order": "spins opposed in all of the Fe–Fe pairs at 5.15 Å, none at 5.17 Å, none at 5.48 Å and all at 5.55 Å", "energy_meV_per_magnetic_atom": -2.4}, {"order": "parallel spins", "energy_meV_per_magnetic_atom": 0}]}, "structure": {"cell": {"a": 5.14, "b": 5.152, "c": 5.476, "alpha": 117.19, "beta": 90.99, "gamma": 119.63}, "sites": [["Mg", "1a", 0, 0, 0], ["Mg", "1a", 0.4955, 0.993, 0.4919], ["Fe", "1a", 0.7792, 0.5619, 0.3486], ["Mo", "1a", 0.294, 0.5882, 0.8791], ["O", "1a", 0.1017, 0.7772, 0.1697], ["O", "1a", 0.1915, 0.7581, 0.6842], ["O", "1a", 0.3918, 0.4867, 0.1756], ["O", "1a", 0.5571, 0.4829, 0.6935], ["O", "1a", 0.6753, 0.0599, 0.1626], ["O", "1a", 0.9267, 0.1368, 0.6966]], "relaxed_in": "r²SCAN+U (U = 2.5 eV on Fe and 2.7 eV on Mo)", "starting_structure": "a calculated one from the Alexandria database"}, "ground_state": {"method": "r²SCAN+U", "program": "dft", "energy_above_hull_meV_per_atom": 77}, "notes_on_the_results": {"notes": ["By their coarse meshes of k-points, the list's energies can be several meV off.", "Spins are opposed in all of the Fe–Fe pairs at 5.15 Å and in none at 5.17 Å. The spins form alternating (1 −1 1) layers, 3.7 Å apart.", "This is the lowest state found from nine collinear starts. The list's distances and energies, per Fe, are from rougher runs with fewer k-points, on the structure relaxed from parallel spins. With the full k-points, and relaxed only where that promised a gain, this state lies 4.4 meV per Fe below parallel spins. Relaxing this order promised next to no gain, so its structure is the one to which the parallel start relaxed. The list leaves out further states, from −1.7 up.", "The electrons with a U may settle in several states, and this is the lowest that a search found in this cell."]}}